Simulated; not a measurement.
{"formula": "ScNiAs", "space_group": "P6_3mc", "property": "optical response and colour of a metal", "method": {"name": "r²SCAN", "program": "dft", "known_error": "In our tests on 21 metals, its reflectance near 633 nm missed the measured one by 4 percentage points in the median, but by 19 to 28 in copper, TiN and AuAl₂, and in an earlier test by 38 in VN."}, "notes": ["The spectrum is that of independent particles, without local fields or spin–orbit coupling. The free electrons' damping isn't calculated, but taken as 0.1 eV. The transitions between bands are smeared by 0.1 eV, and their lifetimes, which would smooth peaks and dips, are left out.", "A reflectance is a flat surface's at normal incidence, and the colour is that of its mirror reflection in daylight. They and ε are means over polarisations. The film is free-standing and has that mean ε, and the sunlight is AM1.5G. The sphere is far smaller than the wavelength, and a value for a range is a mean over photon energy."], "caution": "Some of these results are doubtful; see the notes after them.", "values": {"unscreened_plasma_energy_of_free_electrons_eV": null, "polarisation_of_plasmon_and_onset": "none, as they are those of the mean ε", "lowest_plasmon_eV": null, "interband_onset_eV": null, "reflectance_percent": {"450 nm": 48, "550 nm": 51, "633 nm": 50, "650 nm": 50}, "permittivity_at_633_nm": {"ε1": 17, "ε2": 22}, "interband_ε2": {"0.5 eV": 19, "0.75 eV": 13, "1 eV": 11, "1.25 eV": 9.9, "1.5 eV": 11, "2 eV": 22, "3 eV": 15, "5 eV": 9.4}, "colour_CIELAB": {"L*": 76, "a*": -3, "b*": 3, "C*": 4}, "sunlight_absorbed_by_an_opaque_piece_percent": 53, "daylight_through_a_10_nm_film_percent": 19, "width_of_hyperbolic_range_eV": 0.0, "absorption_of_a_small_sphere_in_water_um2_per_um3": {"400 to 700 nm": 11, "700 to 1350 nm": 2.5}, "mean_interband_ε2_from_800_to_2500_nm": 12}, "structure": {"cell": {"a": 4.028, "c": 6.587}, "sites": [["Sc", "2a", 0, 0, 0], ["Ni", "2b", "1/3", "2/3", 0.1722], ["As", "2b", "1/3", "2/3", 0.7746]], "relaxed_in": "r²SCAN", "starting_structure": "a calculated one from the Open Quantum Materials Database"}, "ground_state": {"method": "r²SCAN", "program": "dft", "energy_above_hull_meV_per_atom": 30, "magnetic_order": "none"}, "notes_on_the_results": {"notes": ["In this method it is a semimetal, whose few free carriers depend on how the Fermi level is smeared. Their plasma energy comes out about 1.2 eV (1.4 across c and 0.9 along c), which is too rough to count as a value, and the plasmon gets none either.", "Up to 8 eV, the mean ε₂ of the transitions between bands has local peaks of 18 at 0.6 eV, 24 at 2.2 eV and 9.1 at 7.1 eV. It is already over 1 at 0.3 eV, the lowest energy that is looked at, so no onset is given.", "At 633 nm, depending on the polarisation, it reflects 47% across c and 55% along c, a contrast of 8 points.", "The absorption of a small sphere of it in water has no strong, clear peak between 0.5 and 5 eV, but rises to 42 μm² per μm³ by 5 eV. The sphere's plasmon needs ε₁ near −3.5 and a small ε₂.", "From 5.73 eV to 6.34 eV, ε₁ is negative for one polarisation and positive for another, and that is the widest of several such stretches. But to count as hyperbolic it has to be larger in size than ε₂ in both, and no such range is 0.05 eV wide. Within that stretch it comes nearest at 5.80 eV, where ε is 0.88 + 7.1i across c and −0.90 + 7.6i along c.", "The remaining notes are on the crystal's structure and ground state.", "The crystal lies 30 meV per atom above another structure of this formula, one built by analogy with a form of ScNiP, in space group Pnma."]}, "run_times": {"this_property": ["r²SCAN single point with independent-particle optics (6 atoms, 847 k-points, 93 bands, k·p interpolation between the k-points): 64 s on 4 vCPUs (Intel Xeon)."]}}